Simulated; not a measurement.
{"formula": "Si2CN4", "space_group": "Aea2", "property": "a dopant's or impurity's charge states, levels and formation energy", "of": {"defect": "Sr on Si's site"}, "series": ["Guests on Si's site in Si2CN4 (Aea2)", "Sr on Si's site in different crystals"], "results": {"r²SCAN": {"method": {"name": "r²SCAN supercell at one k-point, searched from several starting structures in PBEsol, corrected for its size, and set against HSE06's band edges, with the energies of the states that are stable or nearly so from a larger supercell of 168 atoms", "program": "VASP 6.6.1 for the supercells and the alignment of the band edges, and our DFT code for the host's permittivities, gap in HSE06 and competing phases, with our own scripts for the search, the relaxations and the size correction", "known_error": "As it's run here, against 16 measured levels of s and p elements on a site (12 in Si or Ge), this method was 0.09 eV off on average, or 7% of the gap (34% at worst), where guessing mid-gap is 31% off. That passed our mark. It gave no value for 2 more. The tests of the method as it's run here weren't blind: the calculation, and our rules for which values count, were refined after results on those cases had been seen, though nothing was fitted to them. Localised holes have come out as much as 0.8 eV too deep, which for Zn in Ga₂O₃ was 108% of the measured depth. Formation energies were checked only for 8 interstitial 3d metals in Si, and were 0.43 eV (16%) from measured ones on average, and mostly too low.", "formation_energies": "They are VASP's, all lowered by 0.01 eV, which is our DFT code's difference from it on single points at a charge of −2, each with its own elements. That is because VASP's PAW files here are lighter."}, "values": {"host_band_gap_in_HSE06_eV": 5.77, "stable_charges": null, "transition_levels": [{"charges": "0/-1", "above_valence_band_eV": null, "below_conduction_band_eV": null}, {"charges": "-1/-2", "rests_on": "the carrier's orbital in the distorted cell without it, which avoids self-interaction", "above_valence_band_eV": 2.44, "below_conduction_band_eV": 3.33, "kind": "hole localised at the defect"}], "formation_energy_with_fermi_level_at_valence_band_top_eV": {"0": null, "-1": 6.45, "-2": 8.88}, "formation_energy_with_fermi_level_in_mid_gap_eV": 3.11, "growth_for_these_energies": {"chemical_potentials_from_elements_at_0_K_eV": {"Sr": -3.89, "Si": -2.98}, "in_equilibrium_with": ["the phases into which the crystal would decompose, in its place", "elemental C", "solid SrCN₂ from the Materials Project", "solid Si₃N₄ from the Materials Project"]}, "unpaired_electrons": {"-1": 1, "-2": 0}, "capture_of_a_carrier": {"charge_before": -1, "captures": "electron", "zero_phonon_line_eV": 3.33, "relaxation_energy_eV": 0.98, "mean_phonon_energy_meV": 93, "huang_rhys_factor": null, "classical_barrier_to_nonradiative_capture_eV": 1.42, "emission_peak_if_radiative_eV": 2.36, "emission_width_at_300_K_eV": 0.73}}, "bader_charges": {"method": "Bader's partition of r²SCAN's density in our DFT code, on VASP's structures and spins, in units of e. They are usually much smaller than formal charges.", "by_the_cell's_charge": {"+4": {"guest": 1.68, "atom_that_it_replaces": 3.25, "nearest_neighbours": [{"element": "C", "count": 3, "mean_charge": 1.82, "in_the_perfect_crystal": 1.94}, {"element": "N", "count": 4, "mean_charge": -1.92, "in_the_perfect_crystal": -1.96}]}, "+2": {"guest": 1.63, "atom_that_it_replaces": 3.25, "nearest_neighbours": [{"element": "C", "count": 2, "mean_charge": 1.76, "in_the_perfect_crystal": 1.94}, {"element": "N", "count": 6, "mean_charge": -1.82, "in_the_perfect_crystal": -1.91}]}, "−2": {"guest": 1.6, "atom_that_it_replaces": 3.25, "nearest_neighbours": [{"element": "C", "count": 1, "mean_charge": 1.53, "in_the_perfect_crystal": 1.94}, {"element": "N", "count": 5, "mean_charge": -2.04, "in_the_perfect_crystal": -2.17}]}}}, "second_code": {"method": "Our DFT code repeated the stable states in r²SCAN as single points on VASP's structures and spins, with its own PAW files and its own energies of the elements. It then searched each for a lower electronic state, with the spin free and the atoms held. The structures, the band edges, any change in a larger supercell and any hydrogen-like estimate are taken from the first calculation, so those aren't checked. For a localised carrier only the closed shell at its structure was repeated, since its energy is taken from that.", "levels_above_valence_band": {"(−1/−2)": {"VASP_eV": 2.44, "dft_eV": 2.43, "difference_as_percent_of_the_gap": -0.2}}, "formation_energy_from_the_elements_in_mid_gap": {"VASP_eV": 2.21, "dft_eV": 2.2, "difference_as_percent": -0.5}, "search_by_charge": {"+4": "It found no state more than 0.05 eV lower.", "+2": "It found no state more than 0.05 eV lower.", "−2": "It found no state more than 0.05 eV lower."}}}, "HSE06": {"method": {"name": "HSE06 supercell at one k-point, with the atoms relaxed from where r²SCAN left them after a search in PBEsol, and also from where the other hybrid did, and corrected for its size, with r²SCAN's changes of energy in a larger supercell of 168 atoms", "program": "Our DFT code, after the semilocal runs in VASP 6.6.1, with our own scripts for the search, the relaxations and the size correction", "known_error": "As it's run here, against 18 measured levels of s and p elements on a site (13 in Si or Ge), this method was 0.08 eV off on average, or 9% of the gap (36% at worst), and mostly too high, where guessing mid-gap is 32% off. That passed our mark. The tests of the method as it's run here weren't blind: the calculation, and our rules for which values count, were refined after results on those cases had been seen, though nothing was fitted to them. It usually binds a localised hole less deeply than the study in r²SCAN does."}, "values": {"host_band_gap_eV": 5.78, "stable_charges": null, "transition_levels": [{"charges": "+4/+2", "above_valence_band_eV": 0.65, "below_conduction_band_eV": 5.13}, {"charges": "+2/0", "above_valence_band_eV": null, "below_conduction_band_eV": null}, {"charges": "0/-1", "above_valence_band_eV": 1.14, "below_conduction_band_eV": 4.64}, {"charges": "-1/-2", "above_valence_band_eV": 1.89, "below_conduction_band_eV": 3.89}], "capture_of_a_carrier": {"charge_before": -1, "captures": "electron", "zero_phonon_line_eV": 3.89, "relaxation_energy_eV": 1.07, "mean_phonon_energy_meV": 96, "huang_rhys_factor": null, "classical_barrier_to_nonradiative_capture_eV": 1.86, "emission_peak_if_radiative_eV": 2.82, "emission_width_at_300_K_eV": 0.78}}}, "DD-RSH-CAM": {"method": {"name": "DD-RSH-CAM supercell at one k-point, with the atoms relaxed from where r²SCAN left them after a search in PBEsol, and corrected for its size, with r²SCAN's changes of energy in a larger supercell of 168 atoms", "program": "Our DFT code, after the semilocal runs in VASP 6.6.1, with our own scripts for the search, the relaxations and the size correction", "known_error": "As it's run here, against 16 measured levels of s and p elements on a site (13 in Si or Ge), this method was 0.10 eV off on average, or 10% of the gap (42% at worst), and mostly too high, where guessing mid-gap is 31% off. That passed our mark. It gave no value for 2 more. The tests of the method as it's run here weren't blind: the calculation, and our rules for which values count, were refined after results on those cases had been seen, though nothing was fitted to them. Localised holes have come out over 1 eV too deep, which for Li in MgO is over 150% of the measured depth."}, "values": {"host_band_gap_eV": 7.46, "stable_charges": [4, 2, 0, -1, -2], "transition_levels": [{"charges": "+4/+2", "above_valence_band_eV": 1.22, "below_conduction_band_eV": 6.24}, {"charges": "+2/0", "above_valence_band_eV": 1.64, "below_conduction_band_eV": 5.82}, {"charges": "0/-1", "above_valence_band_eV": 2.14, "below_conduction_band_eV": 5.32}, {"charges": "-1/-2", "above_valence_band_eV": 2.91, "below_conduction_band_eV": 4.55}], "capture_of_a_carrier": {"charge_before": -1, "captures": "electron", "zero_phonon_line_eV": 4.55, "relaxation_energy_eV": 1.25, "mean_phonon_energy_meV": 100, "huang_rhys_factor": null, "classical_barrier_to_nonradiative_capture_eV": 2.19, "emission_peak_if_radiative_eV": 3.3, "emission_width_at_300_K_eV": 0.85}}}}, "formation_energy_from_the_elements_in_mid_gap": {"about": "The guest comes from its element at 0 K, and any atom that it replaces returns to its own, so no compound limits their chemical potentials. The Fermi level is in the middle of HSE06's gap, and each method has its own lowest charge there. The elements have r²SCAN's structures and magnetic orders in each method, but for weak moments and moves worth under 0.05 eV, and any change that r²SCAN found in a larger supercell is added in each. Unless it's noted otherwise, the r²SCAN and rev-vdW-DF2 values are VASP's, shifted by our DFT code's difference from it on single points in r²SCAN. The HSE06 value comes from the same code and supercells as its levels, with no dispersion forces. The rev-vdW-DF2 value comes from single points in VASP on r²SCAN's structures and spins, at each charge within 0.5 eV of the lowest in r²SCAN. HSE06's and rev-vdW-DF2's formation energies haven't been checked against measurements.", "r²SCAN": {"program": "VASP, shifted towards our DFT code", "charge": -2, "energy_eV": 2.2}, "HSE06": {"no_value": "It isn't settled in this method."}, "rev-vdW-DF2": {"program": "VASP, shifted towards our DFT code", "charge": -2, "energy_eV": 1.75}, "agreement": {"on_the_sign": "they agree", "spread_eV": 0.45, "spread_as_percent_of_the_mean_size": 23}}, "explaining_quantities": {"about": "These are for the first supercell, and the charges that came out stable, except those whose energy is only an estimate. Each functional relaxes from the last one's structure, and stops once it's predicted to gain under 8 meV more (16 in r²SCAN, after its first step), so distances may be a few hundredths of an Å off its own minimum, or still the last one's. One k-point can split bonds that should be equal, by as much as 6% for a soft centre in a narrow gap, and so a splitting of that size doesn't show a real distortion. A guest's move off its site may be false too. Orbitals are Kohn–Sham ones at the supercell's one k-point, which misses the band edges, and count from that functional's own valence-band top with no correction for the cell's charge, so they aren't transition levels. The nearest atoms needn't all be bonded.", "host_band_edges_on_r²SCAN's_structure_with_the_mean_potentials_aligned": {"r²SCAN": {"valence_band_top_eV": 0.0, "conduction_band_bottom_eV": 4.94}, "HSE06": {"valence_band_top_eV": -0.61, "conduction_band_bottom_eV": 5.17}}, "host_static_permittivity_in_r²SCAN_principal_values": [5.0, 5.1, 8.9], "r²SCAN": {"moments_and_shares": "within VASP's atomic spheres", "nearest_atoms_of_the_replaced_atom_Å": {"N": [1.69, 1.72, 1.73, 1.73]}, "by_charge": {"+4": {"is_settled": false, "nearest_atoms_Å": {"N": [2.54, 2.59, 2.66, 2.81, 3.14], "C": [2.83, 2.91, 3.03]}, "guest_off_its_site_Å": 2.97, "largest_move_of_a_host_atom_Å": 1.74, "the_cell's_moment_μB": 0, "highest_filled_orbital": {"eV": 0.16, "percent_on_the_guest": 0}, "lowest_empty_orbital": {"eV": 2.43, "percent_on_the_guest": 1}}, "+2": {"is_settled": false, "nearest_atoms_Å": {"N": [2.44, 2.68, 2.68, 2.71, 2.76, 2.92], "C": [2.57, 2.93]}, "guest_off_its_site_Å": 2.48, "largest_move_of_a_host_atom_Å": 1.3, "the_cell's_moment_μB": 0, "highest_filled_orbital": {"eV": 0.48, "percent_on_the_guest": 1}, "lowest_empty_orbital": {"eV": 1.8, "percent_on_the_guest": 0}}, "-1": {"is_settled": false, "nearest_atoms_Å": {"N": [2.38, 2.51, 2.72, 2.74, 2.81], "C": [2.63]}, "guest_off_its_site_Å": 1.34, "largest_move_of_a_host_atom_Å": 2.1, "percent_of_the_trapped_carrier_on_the_guest": 1}, "-2": {"is_settled": false, "nearest_atoms_Å": {"N": [2.38, 2.49, 2.5, 2.66, 2.89], "C": [2.64]}, "guest_off_its_site_Å": 1.18, "largest_move_of_a_host_atom_Å": 2.13, "the_cell's_moment_μB": 0, "highest_filled_orbital": {"eV": 0.58, "percent_on_the_guest": 1}, "lowest_empty_orbital": {"eV": 5.13, "percent_on_the_guest": 1}}}}, "HSE06": {"moments_and_shares": "Hirshfeld's and Voronoi's, in our DFT code", "nearest_atoms_of_the_replaced_atom_Å": {"N": [1.69, 1.72, 1.73, 1.73]}, "by_charge": {"+4": {"is_settled": false, "nearest_atoms_Å": {"N": [2.52, 2.6, 2.61, 2.78, 3.13], "C": [2.84, 2.88, 2.96]}, "guest_off_its_site_Å": 3.1, "largest_move_of_a_host_atom_Å": 1.75, "the_cell's_moment_μB": 0, "highest_filled_orbital": {"eV": 0.2, "percent_on_the_guest": 0}, "lowest_empty_orbital": {"eV": 3.66, "percent_on_the_guest": 1}}, "+2": {"is_settled": false, "nearest_atoms_Å": {"N": [2.43, 2.66, 2.67, 2.69, 2.79], "C": [2.55, 2.93]}, "guest_off_its_site_Å": 2.48, "largest_move_of_a_host_atom_Å": 1.33, "the_cell's_moment_μB": 0, "highest_filled_orbital": {"eV": 0.49, "percent_on_the_guest": 1}, "lowest_empty_orbital": {"eV": 3.05, "percent_on_the_guest": 0}}, "0": {"is_settled": false, "nearest_atoms_Å": {"N": [2.4, 2.6, 2.69, 2.71, 2.78, 2.82], "C": [2.57]}, "guest_off_its_site_Å": 1.47, "largest_move_of_a_host_atom_Å": 2.02, "the_cell's_moment_μB": 2, "moment_on_the_guest_μB": 0.01, "highest_filled_orbital": {"eV": 0.46, "percent_on_the_guest": 0}, "lowest_empty_orbital": {"eV": 1.58, "percent_on_the_guest": 1}}, "-1": {"is_settled": false, "nearest_atoms_Å": {"N": [2.38, 2.49, 2.71, 2.71, 2.82, 2.96], "C": [2.62]}, "guest_off_its_site_Å": 1.32, "largest_move_of_a_host_atom_Å": 2.09, "the_cell's_moment_μB": 1, "moment_on_the_guest_μB": 0.01, "highest_filled_orbital": {"eV": 0.47, "percent_on_the_guest": 0}, "lowest_empty_orbital": {"eV": 1.99, "percent_on_the_guest": 0}}, "-2": {"is_settled": false, "nearest_atoms_Å": {"N": [2.38, 2.49, 2.5, 2.66, 2.93], "C": [2.64]}, "guest_off_its_site_Å": 1.15, "largest_move_of_a_host_atom_Å": 2.12, "the_cell's_moment_μB": 0, "highest_filled_orbital": {"eV": 0.53, "percent_on_the_guest": 0}, "lowest_empty_orbital": {"eV": 6.01, "percent_on_the_guest": 1}}}}, "DD-RSH-CAM": {"moments_and_shares": "Hirshfeld's and Voronoi's, in our DFT code", "nearest_atoms_of_the_replaced_atom_Å": {"N": [1.69, 1.72, 1.73, 1.73]}, "by_charge": {"+4": {"nearest_atoms_Å": {"N": [2.54, 2.59, 2.62, 2.8, 3.14], "C": [2.82, 2.86, 2.92]}, "guest_off_its_site_Å": 3.15, "largest_move_of_a_host_atom_Å": 1.77, "the_cell's_moment_μB": 0, "highest_filled_orbital": {"eV": 0.2, "percent_on_the_guest": 0}, "lowest_empty_orbital": {"eV": 5.49, "percent_on_the_guest": 1}}, "+2": {"nearest_atoms_Å": {"N": [2.44, 2.65, 2.68, 2.69, 2.81, 2.99], "C": [2.54, 2.89]}, "guest_off_its_site_Å": 2.53, "largest_move_of_a_host_atom_Å": 1.39, "the_cell's_moment_μB": 0, "highest_filled_orbital": {"eV": 0.54, "percent_on_the_guest": 1}, "lowest_empty_orbital": {"eV": 4.89, "percent_on_the_guest": 0}}, "0": {"nearest_atoms_Å": {"N": [2.39, 2.65, 2.65, 2.79, 2.81, 2.84], "C": [2.59]}, "guest_off_its_site_Å": 1.43, "largest_move_of_a_host_atom_Å": 1.97, "the_cell's_moment_μB": 2, "moment_on_the_guest_μB": 0.01, "highest_filled_orbital": {"eV": 0.51, "percent_on_the_guest": 0}, "lowest_empty_orbital": {"eV": 3.59, "percent_on_the_guest": 1}}, "-1": {"nearest_atoms_Å": {"N": [2.37, 2.48, 2.63, 2.72, 2.96], "C": [2.65]}, "guest_off_its_site_Å": 1.25, "largest_move_of_a_host_atom_Å": 2.02, "the_cell's_moment_μB": 1, "moment_on_the_guest_μB": 0.01, "highest_filled_orbital": {"eV": 0.53, "percent_on_the_guest": 0}, "lowest_empty_orbital": {"eV": 4.1, "percent_on_the_guest": 1}}, "-2": {"nearest_atoms_Å": {"N": [2.37, 2.46, 2.46, 2.61], "C": [2.69]}, "guest_off_its_site_Å": 1.05, "largest_move_of_a_host_atom_Å": 2.06, "the_cell's_moment_μB": 0, "highest_filled_orbital": {"eV": 0.54, "percent_on_the_guest": 0}, "lowest_empty_orbital": {"eV": 7.66, "percent_on_the_guest": 1}}}}}, "structure": {"host": {"relaxed_in": "r²SCAN", "relaxed_by": "our DFT code", "cell": {"a": 5.467, "b": 13.926, "c": 4.85}, "sites": [["Si", "8b", 0.097, 0.2023, 0], ["C", "4a", 0, 0, 0.0491], ["N", "8b", 0.0282, 0.0856, 0.0553], ["N", "8b", 0.1257, 0.228, 0.6543]], "starting_structure": "a calculated one from the Materials Project"}, "defect_in_r²SCAN": {"supercell_vectors_Å": [[10.935, 0.0, 0.0], [5.467, -6.963, -7.274], [5.467, 6.963, -7.274]], "the_16_nearest_atoms_from_the_guest_by_charge_Å": {"+4, not settled": [["N", -1.02, 0.16, -2.32], ["N", 1.84, -1.81, 0.18], ["N", -1.05, 0.36, 2.42], ["N", -1.56, 2.28, 0.5], ["C", 2.59, -0.92, 0.66], ["C", -0.97, -0.84, 2.62], ["C", -1.07, -1.04, -2.63], ["N", 1.18, 2.88, 0.35], ["N", -3.21, 0.2, 0.15], ["N", 3.14, 0.1, 1.06], ["Si", -1.51, 2.03, 2.23], ["Si", -0.49, 3.37, -0.32], ["N", 2.29, 2.54, -0.33], ["N", -0.36, 2.85, -1.95], ["N", -0.79, -2.03, 2.73], ["Si", -1.52, 1.77, -2.71]], "+2, not settled": [["N", 0.97, 2.21, -0.34], ["C", -0.01, -0.99, 2.37], ["N", -0.17, 0.16, 2.67], ["N", 2.6, 0.09, -0.65], ["N", 0.21, -2.06, 1.74], ["N", -2.66, 0.16, -0.71], ["N", 0.32, 0.27, -2.89], ["C", -2.62, -1.06, -0.78], ["Si", 2.44, 1.8, -0.97], ["N", -1.75, 2.75, -0.27], ["C", 0.17, -0.91, -3.16], ["C", 3.05, -1.03, -0.83], ["Si", -0.19, 3.25, -0.92], ["N", -2.45, -2.24, -0.73], ["Si", -2.92, 1.78, -1.08], ["Si", 0.82, 1.88, -3.31]], "-1, not settled": [["N", 0.67, 1.58, -1.66], ["N", -0.75, 2.16, 1.02], ["C", -0.03, -2.12, 1.55], ["N", -0.01, -1.28, 2.4], ["N", 2.15, 1.37, 1.01], ["N", -0.05, -2.77, 0.46], ["N", 2.38, -0.48, -1.8], ["N", -2.73, -0.33, -1.82], ["Si", 2.15, 1.18, -2.24], ["N", -2.04, 2.25, -1.45], ["Si", -2.17, 2.58, 0.26], ["Si", -0.5, 2.58, -2.21], ["Si", -0.55, 2.48, 2.63], ["C", -2.71, -1.54, -1.93], ["C", 2.66, -1.65, -1.93], ["Si", 2.24, 1.2, 2.72]], "-2, not settled": [["N", 0.44, 1.45, -1.84], ["N", 2.0, 1.21, 0.87], ["N", -0.97, 2.14, 0.86], ["C", -0.29, -2.21, 1.41], ["N", -0.28, -1.37, 2.26], ["N", -0.28, -2.86, 0.31], ["N", 2.2, -0.58, -1.99], ["Si", 1.95, 1.09, -2.39], ["Si", 2.04, 1.09, 2.51], ["Si", -2.39, 2.49, 0.1], ["Si", -0.72, 2.48, -2.36], ["N", -2.26, 2.16, -1.61], ["Si", -0.75, 2.4, 2.47], ["N", -2.99, -0.43, -2.0], ["N", 0.52, 1.5, 3.27], ["C", 2.45, -1.76, -2.11]]}}}, "notes": {"on all the methods": ["Charges from +4 to −2 were calculated, in a supercell of 84 atoms whose images lie 10.9 Å apart. There, at one mean-value k-point, away from Γ, VASP relaxed 151 defect structures with PBEsol, and then, with r²SCAN, the best at each charge that the defect held. A relaxation stops, often at its first step in the second functional, once it is predicted to gain under 4 meV more in the first or 8 meV in the second (16 after its first step), and that gain is counted. One that runs out of steps may have up to 50 meV left. The size correction (after Kumagai and Oba) uses a static permittivity of 5.0 to 8.9 by axis. Of the structures in PBEsol, 84 began from random distortions, at charges of +4, +3, +2, +1, 0, −1 and −2, and 16 of these came to no usable end. Where PBEsol left other forms near the best there, the lowest few were relaxed in r²SCAN too. Last, eleven in PBEsol began from the best structure of a nearby charge. That stage found no clearly lower state that is counted.", "At a charge of +2 and +4 it has moved so far that it is really an interstitial beside a vacancy.", "This Sr has no valence electron left to give once the defect's charge is −2, so at +2 and +4 the further holes are on the host's atoms.", "Only the nearest neighbours are listed, so longer bonds may be left out.", "Every value leaves out spin–orbit coupling, which in r²SCAN hardly changes the host's gap.", "The host was relaxed with its symmetry kept. On a coarser k-mesh that both codes took, VASP's gap with the supercell's PAW files differs from our DFT code's in HSE06 by +0.001 eV (+0.0%), and in DD-RSH-CAM by +0.026 eV (+0.4%).", "DD-RSH-CAM's share of exact exchange comes from the electronic permittivity in r²SCAN, and wasn't made self-consistent. Fitted to the screening in the random-phase approximation on r²SCAN's bands, its inverse range is 1.31 Å⁻¹.", "The search can still miss a lower structure. In 91 settled defects of a random sample, twelve further random starting structures at each charge that they held lowered the least energy at some Fermi level by over 0.1 eV in 11, in r²SCAN's first supercell. The median of those falls was 0.4 eV (17% of the gap), and the largest 1.9 eV. Counting unstable charges too, 27 of 424 states fell by over 0.1 eV. This record's values include no such further random structures.", "To scale any error here, 0.1 eV is 1.7% of this crystal's gap in HSE06. The tests and other runs of ours that the methods' notes cite mostly used earlier builds of the programs."], "on r²SCAN": ["Aligned by the mean electrostatic potential, HSE06's valence-band top lies 0.61 eV below r²SCAN's, and its conduction-band bottom 0.23 eV above r²SCAN's, whose gap is 4.94 eV with the supercell's settings. Unless it is said below, a deep level stays put while those edges move, so its depth changes by that edge's shift.", "With r²SCAN, VASP also relaxed the states that are stable or nearly so in a larger supercell, of 168 atoms whose images lie 13.9 Å apart, and corrected them likewise. That changed their energies by 0.00 eV at +4, +0.05 eV at +3, +0.02 eV at +2, +0.04 eV at −1 with the hole trapped and +0.06 eV at −2. The results include those changes, while the structures and the relaxation that follows a capture are the first cell's. Any other charge takes the change of the nearest one that was repeated without a trapped carrier. Counting from the valence-band top, the first cell alone gave (+4/+2) at 0.63 eV; (+2/−1) unsettled at 0.74 eV; (−1/−2) at 2.42 eV. Not all of that is settled.", "At the level (−1/−2) the hole is localised on a single N (one with 2 Si and 1 Sr neighbours). Its energy is taken from the orbital that it empties, in the distorted cell with that orbital filled, since r²SCAN would spread it out, and moves with the valence-band top from r²SCAN to HSE06.", "At a charge of −2, it has 5 N at 2.38 to 2.89 Å and 1 C at 2.64 Å, where Si had 4 N at 1.69 to 1.73 Å, and lies 1.2 Å off the site, and one N atom has moved 2.1 Å away from the defect's site. At a charge of +2, it has 6 N at 2.44 to 2.92 Å and 2 C at 2.57 to 2.93 Å, where Si had 4 N at 1.69 to 1.73 Å (of which 2 N are now 3.92 to 4.14 Å away), and lies 2.5 Å off the site, and 2 N atoms have moved 1.1 to 1.3 Å off their sites, and two N have formed a bond of 1.27 Å. At a charge of +4, it has 4 N at 2.54 to 2.81 Å and 3 C at 2.83 to 3.03 Å, where Si had 4 N at 1.69 to 1.73 Å and 1 C at 2.88 Å (of which 4 N are now 3.14 to 3.86 Å away), and lies 3.0 Å off the site, and 2 N atoms have moved 1.6 to 1.7 Å off their sites, and two N have formed a bond of 1.31 Å. At a charge of −1 the defect has the localised hole. 71% of its orbital is on one N, with 6% on another N nearby. The first N's 2 bonds to Si, of 1.65 Å, lengthen by 0.07 Å, and its bond to Sr, of 2.49 Å, lengthens by 0.25 Å.", "By these energies the crystal can't form from N₂ at 1000 K and 1 bar (−1.03 eV for N), so, of the growths that its competing phases allow, the one that needs the least of that gas is taken, whether or not it is the best. These energies put the crystal 82 meV per atom above its competing phases of other formulas, so it is taken as level with them, which narrows the chemical potentials' range or fixes them.", "At a charge of −1 the defect can capture an electron from the conduction-band bottom, which frees 3.33 eV. The atoms then move, by 3.0 amu^½ Å in mass-weighted distance, and give 0.98 eV to phonons, so the emission peaks at 2.36 eV. Of that relaxation, 0.29 eV is the correction for the cell's size, mostly for the ions' polarisation beyond it. The motion and its forces are only those within the cell. By the forces that set off that motion, the phonons' mean energy is 93 meV. That makes the band 0.71 eV wide at half its height in the cold, and 0.73 eV at 300 K. The two states' parabolas cross 1.4 eV up, which is the classical barrier to capture without light. Any error in HSE06's gap passes into these energies. Stiff modes rule the phonons' mean energy, and far softer ones the atoms' motion, so that Huang–Rhys factor can't be trusted. The electron is taken from its band's edge, though by this method it first traps itself in this crystal, by 1.38 eV, which would lower the zero-phonon line by as much. In our tests of an earlier version of this method in GaN, emission peaks were 0.15 to 0.9 eV too low, or 4 to 26% of its gap.", "These further numbers aren't settled. States at a charge of +1 and 0 aren't counted, since this method can't put a further, loosely held hole on the same footing as the trapped first one. If they are counted, then by r²SCAN's own states, at +4, +3, +2, +1, 0, −1 and −2, without the trapped one, the metastable (+2/+1) lies 0.53 eV above the valence-band top, (+4/+1) lies 0.60 eV above the valence-band top, (+1/0) lies 0.72 eV above the valence-band top and (0/−1) lies 1.39 eV above the valence-band top.", "By this method a hole also traps itself in the perfect crystal, by 0.30 eV, so no more than the rest of its depth binds it to the defect. Whether a charge more positive than 0 is stable isn't known, since that turns on an energy that this method can't give.", "These numbers aren't settled, and are only for information. The charges that came out stable are +4, +2, −1 and −2. A bound isn't a run's energy, but that of the next charge with a weakly bound carrier added. Counted from the valence-band top, the runs put the level (+4/+2) at 0.63 eV and the level (+2/−1) at 0.75 eV.", "With the Fermi level less than 1.33 eV below the conduction-band bottom its energy is below zero, so it would form until it had pushed the Fermi level back. No growth is in equilibrium with so unstable a crystal. ", "The supercell's shape and volume were held, and the strain around this Sr reaches its images, so the formation energies may be too high or too low.", "HSE06 often makes so wide a gap too narrow, by a few tenths of an eV or, in the widest, by over 2 eV, so levels may lie further from one edge or both than is given, and one just inside the true gap may be missed. The edges' error also passes into the formation energies of charged states, and of those with a shallow or localised carrier.", "The chemical potentials rest on energies at 0 K in r²SCAN, by our DFT code, of the elements, the host and any competing phases, each relaxed within its symmetry and searched for lower magnetic states in small cells. Those phases were picked from lists of known and predicted crystals by earlier calculations and learned potentials' estimates, so one may have been missed. Unmeasured cells that seem to be only the host with a little of the guest weren't counted."], "on HSE06": ["Our DFT code then relaxed the perfect cell and nine of the defect's structures in HSE06, on the same lattice. The perfect cell's atoms moved by up to 0.01 Å, which gained 0.07 eV, and the defect's structures were given the same moves beforehand. The valence-band top and the gap of 5.78 eV are HSE06's by our DFT code for the crystal's own cell, whose atoms were relaxed likewise, but on a k-mesh and with its symmetry kept. That widened the gap by 0.01 eV.", "At each structure's end our DFT code searched for a lower electronic state, with the net spin free. The atoms were held in that search, so it can miss a state that is lower only once they have moved. For the states that count it found none more than 0.03 eV lower.", "At a charge of +1 the defect was also relaxed from the structure and spin that it has in DD-RSH-CAM, which gave no clearly lower state that it holds tightly.", "With r²SCAN, VASP also relaxed the states that are stable or nearly so in a larger supercell, of 168 atoms whose images lie 13.9 Å apart, and corrected them likewise. That changed their energies by 0.00 eV at +4, +0.05 eV at +3, +0.02 eV at +2, +0.04 eV at −1 and +0.06 eV at −2. HSE06 wasn't run in that cell, and its energies at those charges are given the same changes. Any other charge takes the change of the nearest one that was repeated without a trapped carrier. Where its own hole is spread and not trapped, that state takes the change of the one without it.", "As the Fermi level rises through the gap, the defect's charge seems to go from +4 to +2, then 0, then −1, then −2. (+4/+2) lies 0.65 eV above the valence-band top and 5.13 eV below the conduction-band bottom. It takes more than one electron at once (negative U), and there the charge +3 lies 0.21 eV higher. (+2/0) isn't settled: at a charge of +1, its electron might trap itself in so polar a crystal, and no distortion that would trap it was calculated. Whatever that state's energy, the charges +2 and 0 cross 0.90 eV above the valence-band top and 4.88 eV below the conduction-band bottom. The charge of 0 may not be stable at all, since the state at a charge of +1 may lie lower. (0/−1) lies 1.14 eV above the valence-band top and 4.64 eV below the conduction-band bottom. (−1/−2) lies 1.89 eV above the valence-band top and 3.89 eV below the conduction-band bottom.", "Counting from the valence-band top, the study from r²SCAN's energies, in HSE06's gap of 5.77 eV on r²SCAN's structure, has (+4/+2) at 0.63 eV; (+2/−1) unsettled at 0.75 eV; (−1/−2) at 2.44 eV. That study's energy at a charge of −1 isn't plain r²SCAN's, whose self-interaction tends to spread a carrier. The trapped hole's energy is taken from its orbital, as calculated in the same structure without that carrier. Not all of that study's levels are settled.", "At a charge of −2, it has 4 N at 2.38 to 2.66 Å and 1 C at 2.64 Å, where Si had 4 N at 1.69 to 1.73 Å, and lies 1.1 Å off the site, and one N atom has moved 2.1 Å away from the defect's site. At a charge of −1, with one unpaired electron and 68% of the atoms' spin on one N, it has 5 N at 2.38 to 2.82 Å and 1 C at 2.62 Å, where Si had 4 N at 1.69 to 1.73 Å, and lies 1.3 Å off the site, and one N atom has moved 2.1 Å away from the defect's site. At a charge of 0, with two unpaired electrons and 68% of the atoms' spin on two N, it has 6 N at 2.40 to 2.82 Å and 1 C at 2.57 Å, where Si had 4 N at 1.69 to 1.73 Å, and lies 1.5 Å off the site, and one N atom has moved 2.0 Å away from the defect's site. At a charge of +4, it has 4 N at 2.52 to 2.78 Å and 3 C at 2.84 to 2.96 Å, where Si had 4 N at 1.69 to 1.73 Å and 1 C at 2.87 Å (of which 4 N are now 3.26 to 3.98 Å away), and lies 3.1 Å off the site, and 2 N atoms have moved 1.6 to 1.8 Å off their sites, and two N have formed a bond of 1.29 Å.", "The defect's own relaxation in HSE06 gained 0.06 eV at +4, 0.05 eV at +3, 0.06 eV at +2, 0.11 eV at 0, 0.04 eV at −1 and 0.04 eV at −2. With self-interaction taken out, the study in r²SCAN traps a hole 2.44 eV from the valence-band top, at a charge of −1. Methods can differ by half an eV or more on such a carrier, even on one structure.", "At a charge of −1 the defect can capture an electron from the conduction-band bottom, which frees 3.89 eV. The atoms then move, by 3.0 amu^½ Å in mass-weighted distance, and give 1.07 eV to phonons, so the emission peaks at 2.82 eV. Of that relaxation, 0.29 eV is the correction for the cell's size, mostly for the ions' polarisation beyond it. The motion and its forces are only those within the cell. By the forces that set off that motion, the phonons' mean energy is 96 meV. That makes the band 0.76 eV wide at half its height in the cold, and 0.78 eV at 300 K. The two states' parabolas cross 1.9 eV up, which is the classical barrier to capture without light. Any error in HSE06's gap passes into these energies. Stiff modes rule the phonons' mean energy, and far softer ones the atoms' motion, so that Huang–Rhys factor can't be trusted. This hybrid's light, as it's calculated here, wasn't checked against measurement.", "These further numbers aren't settled. A state at a charge of +1 isn't counted, since a carrier is held only weakly or loosely, and a distortion that wasn't calculated might trap it. If it is counted, then by HSE06's own states, at +4, +3, +2, +1, 0, −1 and −2, the metastable (+2/+1) lies 1.30 eV above the valence-band top, and the uncounted state at a charge of +1 misses being stable by 0.40 eV.", "HSE06 often makes so wide a gap too narrow, by a few tenths of an eV or, in the widest, by over 2 eV, so levels may lie further from one edge or both than is given, and one just inside the true gap may be missed.", "The search can miss holes that are trapped on separate anions, and the hybrid was given a further start for them only where its notes say so, on one choice of atoms. So a state with several holes may lie lower than any here, by some tenths of an eV or more, which would move or add levels on the valence band's side."], "on DD-RSH-CAM": ["Our DFT code then relaxed the perfect cell and eight of the defect's structures in DD-RSH-CAM, on the same lattice. The perfect cell's atoms moved by up to 0.05 Å, which gained 0.36 eV, and the defect's structures were given the same moves beforehand. The valence-band top and the gap of 7.46 eV are DD-RSH-CAM's by our DFT code for the crystal's own cell, whose atoms were relaxed likewise, but on a k-mesh and with its symmetry kept. That widened the gap by 0.04 eV. DD-RSH-CAM's share of exact exchange falls from 100% at short range to 30% at long range, which is the inverse of the crystal's electronic permittivity, and is half way between at 0.4 Å.", "At each structure's end our DFT code searched for a lower electronic state, with the net spin free. The atoms were held in that search, so it can miss a state that is lower only once they have moved. For the states that count it found none more than 0.03 eV lower.", "With r²SCAN, VASP also relaxed the states that are stable or nearly so in a larger supercell, of 168 atoms whose images lie 13.9 Å apart, and corrected them likewise. That changed their energies by 0.00 eV at +4, +0.05 eV at +3, +0.02 eV at +2, +0.04 eV at −1 and +0.06 eV at −2. DD-RSH-CAM wasn't run in that cell, and its energies at those charges are given the same changes. Any other charge takes the change of the nearest one that was repeated without a trapped carrier. Where its own hole is spread and not trapped, that state takes the change of the one without it.", "As the Fermi level rises through the gap, the defect's charge goes from +4 to +2, then 0, then −1, then −2. (+4/+2) lies 1.22 eV above the valence-band top and 6.24 eV below the conduction-band bottom. It takes more than one electron at once (negative U), and there the charge +3 lies 0.44 eV higher. (+2/0) lies 1.64 eV above the valence-band top and 5.82 eV below the conduction-band bottom. It takes more than one electron at once (negative U), and there the charge +1 lies 0.13 eV higher. (0/−1) lies 2.14 eV above the valence-band top and 5.32 eV below the conduction-band bottom. (−1/−2) lies 2.91 eV above the valence-band top and 4.55 eV below the conduction-band bottom.", "Counting from the valence-band top, the study from r²SCAN's energies, in HSE06's gap of 5.8 eV, has (+4/+2) at 0.63 eV; (+2/−1) unsettled at 0.75 eV; (−1/−2) at 2.44 eV. That puts (+4/+2) 5.14 eV and (−1/−2) 3.33 eV below HSE06's conduction-band bottom. That study's energy at a charge of −1 isn't plain r²SCAN's, whose self-interaction tends to spread a carrier. The trapped hole's energy is taken from its orbital, as calculated in the same structure without that carrier. Not all of that study's levels are settled.", "At a charge of −2, it has 4 N at 2.37 to 2.61 Å and 1 C at 2.69 Å, where Si had 4 N at 1.69 to 1.73 Å and 1 C at 2.87 Å, and lies 1.0 Å off the site, and one N atom has moved 2.1 Å away from the defect's site. At a charge of −1, with one unpaired electron and 75% of the atoms' spin on one N, it has 4 N at 2.37 to 2.72 Å and 1 C at 2.65 Å, where Si had 4 N at 1.69 to 1.73 Å, and lies 1.2 Å off the site, and one N atom has moved 2.0 Å away from the defect's site. At a charge of 0, with two unpaired electrons and 76% of the atoms' spin on two N, it has 6 N at 2.39 to 2.84 Å and 1 C at 2.59 Å, where Si had 4 N at 1.69 to 1.73 Å, and lies 1.4 Å off the site, and one N atom has moved 2.0 Å away from the defect's site. At a charge of +2, it has 5 N at 2.44 to 2.81 Å and 2 C at 2.54 to 2.89 Å, where Si had 4 N at 1.69 to 1.73 Å (of which 2 N are now 4.05 to 4.20 Å away), and lies 2.5 Å off the site, and 2 N atoms have moved 1.1 to 1.4 Å off their sites, and two N have formed a bond of 1.23 Å. At a charge of +4, it has 4 N at 2.54 to 2.80 Å and 3 C at 2.82 to 2.92 Å, where Si had 4 N at 1.69 to 1.73 Å and 1 C at 2.87 Å (of which 4 N are now 3.30 to 4.01 Å away), and lies 3.1 Å off the site, and 2 N atoms have moved 1.6 to 1.8 Å off their sites, and two N have formed a bond of 1.28 Å.", "The defect's own relaxation in DD-RSH-CAM gained 0.35 eV at +4, 0.30 eV at +3, 0.35 eV at +2, 0.50 eV at +1, 0.49 eV at 0, 0.18 eV at −1 and 0.19 eV at −2. With self-interaction taken out, the study in r²SCAN traps a hole 2.44 eV from the valence-band top, at a charge of −1. Methods can differ by half an eV or more on such a carrier, even on one structure.", "At a charge of −1 the defect can capture an electron from the conduction-band bottom, which frees 4.55 eV. The atoms then move, by 3.1 amu^½ Å in mass-weighted distance, and give 1.25 eV to phonons, so the emission peaks at 3.30 eV. Of that relaxation, 0.30 eV is the correction for the cell's size, mostly for the ions' polarisation beyond it. The motion and its forces are only those within the cell. By the forces that set off that motion, the phonons' mean energy is 100 meV. That makes the band 0.83 eV wide at half its height in the cold, and 0.85 eV at 300 K. The two states' parabolas cross 2.2 eV up, which is the classical barrier to capture without light. Any error in DD-RSH-CAM's gap passes into these energies. Stiff modes rule the phonons' mean energy, and far softer ones the atoms' motion, so that Huang–Rhys factor can't be trusted. This hybrid's light, as it's calculated here, wasn't checked against measurement.", "The search can miss holes that are trapped on separate anions, and the hybrid was given a further start for them only where its notes say so, on one choice of atoms. So a state with several holes may lie lower than any here, by some tenths of an eV or more, which would move or add levels on the valence band's side."]}, "run_times": ["HSE06 single point, with a search for lower states, in our DFT code, 2 runs (84 atoms): 184 to 262 s each on 8 vCPUs (AMD EPYC, Intel Xeon).", "HSE06 relaxation, with a search for lower states, in our DFT code, 10 runs (84 atoms): 236 to 2,546 s each on 8 vCPUs (AMD EPYC, Intel Xeon).", "HSE06 band edges of the host in our DFT code (14 atoms): 15 s on 16 vCPUs (AMD EPYC).", "HSE06 relaxation of the host's own cell in our DFT code (14 atoms): 46 s on 8 vCPUs (Intel Xeon).", "HSE06 band edges of the host in our DFT code (14 atoms): 40 s on 8 vCPUs (AMD EPYC).", "DD-RSH-CAM single point, with a search for lower states, in our DFT code, 2 runs (84 atoms): 254 to 283 s each on 8 vCPUs (AMD EPYC, Intel Xeon).", "DD-RSH-CAM relaxation, with a search for lower states, in our DFT code, 10 runs (84 atoms): 471 to 3,530 s each on 8 vCPUs (AMD EPYC, Intel Xeon).", "DD-RSH-CAM band edges of the host in our DFT code (14 atoms): 22 s on 16 vCPUs (AMD EPYC).", "DD-RSH-CAM relaxation of the host's own cell in our DFT code (14 atoms): 86 s on 8 vCPUs (AMD EPYC).", "DD-RSH-CAM band edges of the host in our DFT code (14 atoms): 120 s on 8 vCPUs (Intel Xeon).", "HSE06 single point of a reference in our DFT code, 2 runs (1 to 2 atoms): 13 to 29 s each on 8 vCPUs (AMD EPYC).", "r²SCAN single point, with a search for lower states, in our DFT code, 5 runs (84 atoms): 35 to 149 s each on 8 vCPUs (AMD EPYC, Intel Xeon).", "r²SCAN single point of a reference in our DFT code, 2 runs (1 to 2 atoms): 3 to 7 s each on 8 vCPUs (AMD EPYC).", "G₀W₀ of the host in our DFT code (14 atoms): 20 s on 16 vCPUs (Intel Xeon).", "G₀W₀ of a doped supercell in our DFT code, 2 runs (84 atoms): 42 to 54 s each on 16 vCPUs (AMD EPYC)."]}